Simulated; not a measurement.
{"formula": "Rb3Nb(O2)4", "space_group": "I-42m", "property": "Raman spectrum", "method": {"name": "harmonic modes at Γ, from force constants, Born charges and Raman tensors by perturbation theory in r²SCAN, with Placzek's formula for a powder's areas at 532 nm and 300 K, off resonance", "program": "The DFT code, with our own scripts for the modes, their symmetries and their areas", "known_error": "In our tests on 40 insulators, half of 110 measured Raman lines were met within 1.4%, and nine in ten within 7%; the line of largest area was the one that is measured strongest in 8 of 10 crystals (whose spectra we took from memory), and no efficiency was set against a measured one."}, "notes": ["Strongest means of largest area. Widths aren't calculated, and a narrow line may stand taller.", "Only a few kinds of bond are examined in naming a mode's motion, so it may also stretch others.", "Polar modes are given at their transverse frequencies, with only the Raman area that is scattered within about 15 cm⁻¹ of those. Their longitudinal and oblique waves scatter at other frequencies, and are left out of the lines, the total and the shares.", "Stability away from Γ wasn't calculated.", "The remaining notes are on the crystal's structure and ground state.", "In a wide-gap oxide of Ti, V, Nb, Ta, Mo or W, the gap in r²SCAN is typically 0 to 15% below the measured edge of absorption, by our tests."], "values": {"lines_allowed_by_symmetry": 22, "strongest_line_cm-1": 910, "strongest_line_percent_of_area": 23, "strongest_line_efficiency_1e-9_per_cm_per_sr": 66, "total_efficiency_1e-9_per_cm_per_sr": 290, "lines": [{"frequency_cm-1": 42, "symmetry": "B2", "area_percent_of_strongest": null, "kinetic_energy_and_motion": "Rb 74%, O 16%"}, {"frequency_cm-1": 65, "symmetry": "B1", "area_percent_of_strongest": 26, "kinetic_energy_and_motion": "Rb 100%"}, {"frequency_cm-1": 66, "symmetry": "E", "area_percent_of_strongest": 25, "kinetic_energy_and_motion": "Rb 67%, O 32%"}, {"frequency_cm-1": 87, "symmetry": "E", "area_percent_of_strongest": 2, "kinetic_energy_and_motion": "Rb 89%"}, {"frequency_cm-1": 105, "symmetry": "B2", "area_percent_of_strongest": "<1", "kinetic_energy_and_motion": "Rb 72%, O 17%"}, {"frequency_cm-1": 117, "symmetry": "E", "area_percent_of_strongest": 1, "kinetic_energy_and_motion": "Rb 58%, O 29%"}, {"frequency_cm-1": 141, "symmetry": "E", "area_percent_of_strongest": 3, "kinetic_energy_and_motion": "O 73%, Rb 26%; shifts O₂ groups"}, {"frequency_cm-1": 203, "symmetry": "A1", "area_percent_of_strongest": 10, "kinetic_energy_and_motion": "O 100%; shifts O₂ groups"}, {"frequency_cm-1": 207, "symmetry": "E", "area_percent_of_strongest": "<1", "kinetic_energy_and_motion": "O 78%, Nb 19%"}, {"frequency_cm-1": 259, "symmetry": "B2", "area_percent_of_strongest": 2, "kinetic_energy_and_motion": "O 74%, Nb 26%"}, {"frequency_cm-1": 263, "symmetry": "B1", "area_percent_of_strongest": 50, "kinetic_energy_and_motion": "O 100%; shifts O₂ groups"}, {"frequency_cm-1": 291, "symmetry": "E", "area_percent_of_strongest": 36, "kinetic_energy_and_motion": "O 93%"}, {"frequency_cm-1": 310, "symmetry": "B1", "area_percent_of_strongest": "<1", "kinetic_energy_and_motion": "O 100%; turns O₂ groups"}, {"frequency_cm-1": 405, "symmetry": "E", "area_percent_of_strongest": 2, "kinetic_energy_and_motion": "O 91%; turns O₂ groups"}, {"frequency_cm-1": 444, "symmetry": "B2", "area_percent_of_strongest": 15, "kinetic_energy_and_motion": "O 99%; shifts O₂ groups"}, {"frequency_cm-1": 512, "symmetry": "A1", "area_percent_of_strongest": 44, "kinetic_energy_and_motion": "O 100%; stretches Nb–O"}, {"frequency_cm-1": 533, "symmetry": "E", "area_percent_of_strongest": 18, "kinetic_energy_and_motion": "O 72%, Nb 28%; stretches Nb–O"}, {"frequency_cm-1": 547, "symmetry": "A1", "area_percent_of_strongest": 56, "kinetic_energy_and_motion": "O 100%; shifts O₂ groups"}, {"frequency_cm-1": 582, "symmetry": "B2", "area_percent_of_strongest": 2, "kinetic_energy_and_motion": "O 67%, Nb 33%; stretches Nb–O"}, {"frequency_cm-1": 884, "symmetry": "E", "area_percent_of_strongest": 36, "kinetic_energy_and_motion": "O 99%; stretches O–O"}, {"frequency_cm-1": 889, "symmetry": "B2", "area_percent_of_strongest": 10, "kinetic_energy_and_motion": "O 100%; stretches O–O"}, {"frequency_cm-1": 910, "symmetry": "A1", "area_percent_of_strongest": 100, "kinetic_energy_and_motion": "O 100%; stretches O–O"}], "optical_modes_by_where_symmetry_allows_them": {"Raman": "4A1 + 3B1", "Raman and infrared": "6B2 + 9E", "neither Raman nor infrared": "2A2"}, "mean_electronic_permittivity": 2.67}, "structure": {"cell": {"a": 7.1, "c": 7.961}, "sites": [["Rb", "2a", 0, 0, 0], ["Rb", "4d", 0, 0.5, 0.25], ["Nb", "2b", 0, 0, 0.5], ["O", "8i", 0.1353, 0.1353, 0.3149], ["O", "8i", 0.2045, 0.2045, 0.4795]], "relaxed_in": "r²SCAN", "starting_structure": "a calculated one from the Materials Project"}, "measured": ["The measured highest Raman-active phonon that isn't an LO mode is 838 cm⁻¹, by Raman scattering, on a powder (Haeuseler et al., Zeitschrift für Naturforschung, 1997).", "A measured frequency includes anharmonicity, which a harmonic one leaves out, and a mode that the measurement doesn't see can lie higher."], "ground_state": {"method": "r²SCAN", "program": "dft", "energy_above_hull_meV_per_atom": 79, "magnetic_order": "none"}, "notes_on_the_results": {"notes": ["Its lines under 50 cm⁻¹ aren't counted among the strongest, in the shares or in the efficiencies. They lie close to the laser's own line, and their areas go nearly as the inverse square of an unsure frequency. As calculated, and in percent of the strongest line above 50 cm⁻¹, the area is 1 at 42 cm⁻¹.", "In the vibration at 910 cm⁻¹, with the largest move of an atom taken as 0.1 Å, the first-order changes of length include +0.19 Å for O–O (1.48 Å long), +0.05 Å for Nb–O (2.00 to 2.06 Å long) and −0.10 to +0.04 Å for Rb–O (2.81 to 3.34 Å long, and changing most at 2.85).", "For the three strongest lines above 50 cm⁻¹, the sites with at least 15% of the kinetic energy are: O1 (53%) and O2 (47%) in the A1 line at 910 cm⁻¹; O1 (91%) in the A1 line at 547 cm⁻¹; O2 (75%) and O1 (25%) in the B1 line at 263 cm⁻¹. An element's sites are numbered in the structure's order."]}, "run_times": {"this_property": ["r²SCAN DFPT Γ-point phonons, permittivity and Born charges with their ground state (12 atoms, 75 k-points, further k-points of its own for the field's response): 20 s on 16 vCPUs (AMD EPYC).", "r²SCAN DFPT Raman tensors and χ⁽²⁾ with their ground state (12 atoms, 3×3×3 k-mesh, further k-points of its own for the field's response): 27 s on 16 vCPUs (AMD EPYC).", "Together these used 13 vCPU-minutes."]}}